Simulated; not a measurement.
{"formula": "EuC2", "space_group": "I4/mmm", "property": "electric field gradients and quadrupole couplings", "method": {"name": "r²SCAN", "program": "dft", "known_error": "In our tests on 74 crystals, none a known magnet or with a U, 83 quadrupole couplings lay typically 10% from the measured ones, but small ones can be far off, and in four salts with nearly degenerate d orbitals Fe's Mössbauer splittings were mostly 1.6 to 3 times too large."}, "notes": ["The gradients are for atoms at rest. Vzz is the tensor's principal value of largest size. A coupling is the size of eQVzz/h, for the isotope's tabulated quadrupole moment Q (Stone, IAEA, INDC(NDS)-0833, 2021).", "Spin–orbit coupling is left out, which can move the gradients at and beside Eu. In our tests it moved some heavy elements' by next to nothing, and Bi's in Bi₂Se₃ by over half.", "We haven't compared a gradient at Eu with measurement, so the known error doesn't cover it.", "The gradients are those of the magnetic state, whose order, uneven filling of the orbitals or slight distortion can give a site a gradient or an asymmetry that the structure's symmetry forbids. Where it makes a site's atoms differ, the largest is given. An NQR line leaves out the hyperfine field of that order, which would split it.", "The remaining notes are on the crystal's structure and ground state.", "r²SCAN puts Eu's filled 4f levels too high, which narrows the gap of a compound of divalent Eu or closes it, and its volume can be 5% too small. It also binds trivalent Eu too weakly, by about 0.6 eV for each Eu atom beyond its usual error, in our test against measurement.", "r²SCAN can choose the wrong magnetic order in a metal."], "caution": "Some of these results are doubtful; see the notes after them.", "values": {"sites": {"Eu": {"Vzz_1e21_V_per_m2": -12.7, "asymmetry": 0.0, "Vzz_axis": "along c (towards a neighbouring C)", "isotope": "151Eu", "quadrupole_coupling_size_MHz": 276, "highest_NQR_line_MHz": 82.9}, "C": {"Vzz_1e21_V_per_m2": -6.8, "asymmetry": 0.0}}}, "structure": {"cell": {"a": 3.918, "c": 6.536}, "sites": [["Eu", "2a", 0, 0, 0], ["C", "4e", 0, 0, 0.4032]], "relaxed_in": "r²SCAN", "starting_structure": "a calculated one from the Materials Project"}, "ground_state": {"method": "r²SCAN", "program": "dft", "energy_above_hull_meV_per_atom": 37, "magnetic_order": "antiferromagnetic"}, "notes_on_the_results": {"notes": ["At C, a coarser mesh of k-points may change the gradient by up to a quarter, or by 0.04 × 10²¹ V/m² where it is small."]}, "run_times": {"this_property": ["r²SCAN single point with electric field gradients, 2 runs (12 atoms, spin-polarised): 12 s (486 k-points) and 26 s (972 k-points) on 16 vCPUs (AMD EPYC)."]}}